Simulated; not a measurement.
{"formula": "RaMnF4", "space_group": "Cmc2_1", "property": "Bader charges", "method": {"name": "r²SCAN+U (U = 1.7 eV on Mn), with Bader's analysis of the density", "program": "our DFT code", "known_error": "In our tests on over 100 crystals, our DFT code's and VASP's mean charges of an element differed by 0.01 e in the median, and by about 0.3 e at most, in perchlorates, where our DFT code's match a calculation with all the electrons."}, "notes": ["A Bader charge is not an oxidation state: in a salt it's usually smaller, and in an alloy it also counts how the atoms share the space.", "Our own script averages the atoms' charges, and gives any maximum of the density on a bond between two like atoms of a non-metal or metalloid to those atoms.", "The values leave out spin–orbit coupling.", "The remaining notes are on the crystal's structure and ground state.", "Nearly all the compounds of Ra from which the hull is built are copies of like elements' compounds, so a missing competing phase is likelier than usual.", "In our tests on five chlorides and bromides, the gap in r²SCAN with a U was up to 1.5 eV too narrow. We have tested no fluoride, whose gap may be several eV too narrow.", "r²SCAN+U can choose the wrong magnetic order, or give one to a crystal that really has none."], "structure": {"cell": {"a": 4.338, "b": 15.08, "c": 6.083}, "sites": [["Ra", "4a", 0, 0.1502, 0], ["Mn", "4a", 0, 0.4137, 0.0399], ["F", "4a", 0, 0.0775, 0.553], ["F", "4a", 0, 0.3005, 0.2414], ["F", "4a", 0, 0.3301, 0.7712], ["F", "4a", 0, 0.4677, 0.3696]], "relaxed_in": "r²SCAN+U (U = 1.7 eV on Mn)", "starting_structure": "a guess, made by putting other elements into another crystal's structure, with its cell estimated from like compounds, by learned potentials and a fit to DFT's volumes"}, "values": {"mean_charges_e": {"Ra": 1.78, "Mn": 1.63, "F": -0.85}, "mean_basin_volumes_Å3": {"Ra": 27.6, "Mn": 10.0, "F": 15.5}}, "ground_state": {"method": "r²SCAN+U", "program": "our DFT code", "energy_above_hull_meV_per_atom": 0, "magnetic_order": "antiferromagnetic"}, "run_times": {"this_property": ["Our DFT code, r²SCAN+U single point with Bader charges (24 atoms, 120 k-points, spin-polarised): 1.9 min on 16 vCPUs (Intel Xeon)."]}}